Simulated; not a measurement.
{"material": "amorphous SiO₂/largely crystalline HfO₂ with an oxide layer of 75% Li and 25% Mo", "family": "dipole layers between amorphous silica and largely crystalline hafnia", "design": {"dopant": "Mo", "codopant": "Li", "share": 75}, "added_cations_1e14_per_cm2": {"Li": 5.44, "Mo": 1.81}, "method": "Learned potentials made this structure. NEP89 quenched the two films, and PET-MAD relaxed them, and then, with every mass set to 25 u, melted the middle of the stack at 5000 K, held it at 3200 K for 4.5 ps, cooled it to 1400 K in 9 ps and then to 100 K, and relaxed it. r²SCAN at 500 eV (PAW, Γ point, dipole correction) then relaxed it for up to 12 steps, towards 0.12 eV/Å. Atoms tagged 0 stayed where the potentials put them, and those tagged 2 moved as one body. The undoped stacks' and crystalline oxides' values were calculated beforehand in the DFT code, with the same PAW files. A threshold shift is the vacuum step of a blank, which is the same stack with a layer of HfO₂, less this stack's.", "check_against_measurements": "This method missed its check: for six elements, differences between mean shifts were 0.32 V off, where 0.25 was allowed and predicting no change gives 0.44. That supports a large change's direction, and not its size. The other quantities are unchecked. No measured shift was compared for Li. No measured shift was compared for Mo.", "limits": "There is no silicon channel, gate metal or fixed charge, and the layer was put at the interface by hand. The potentials have no explicit long-range electrostatics. PET-MAD's energies favour large dipoles more than r²SCAN's do, so it probably exaggerates differences between layers. The slab's free faces can set its gap. The melt's height is fixed by an assumed volume for each oxide, which the added thickness mostly repeats.", "note": "This is one small glass. Its step scatters from glass to glass by 0.6 to 1.2 V, depending on the layer, so only the mean of many is a prediction. A state's shares are as the DFT code divides it among the atoms, and another division would give other shares.", "zero_of_the_shifts": "The blank only adds HfO₂ to HfO₂, which should shift nothing, yet its vacuum step lies 0.26 ± 0.05 V from that of the stack with no layer, for an unknown cause. So the zero of these shifts is unsure by about that much, and those from the blank were mostly more negative than the measured ones.", "threshold_shift_of_all_cells_V": {"mean": -0.818, "standard_error": 0.082, "cells": 128, "mean_from_the_stack_with_no_layer": -0.553}, "r2SCAN": {"vacuum_step_hafnia_less_silica_eV": -0.142, "slab_gap_eV": 2.212, "highest_filled_state_shares": {"O": 0.94, "Si": 0.04, "Hf": 0.0, "Mo": 0.0, "Li": 0.02}, "lowest_empty_state_shares": {"O": 0.37, "Si": 0.0, "Hf": 0.04, "Mo": 0.59, "Li": 0.01}, "threshold_shift_V": -2.243, "largest_force_left_eV_per_angstrom": 0.065, "dopants": {"Li": {"effective_coordination_number": 2.84, "oxygen_bond_angstrom": 1.939, "share_of_its_oxygens_on_Si": 0.38, "share_of_its_oxygens_on_Hf": 0.71}, "Mo": {"effective_coordination_number": 4.37, "oxygen_bond_angstrom": 1.818, "share_of_its_oxygens_on_Si": 0.0, "share_of_its_oxygens_on_Hf": 0.8}}, "Si_O_Si_bridges": 45, "oxygens_on_one_Si": 6, "O_O_bonds": 0}, "structure_from_the_learned_potentials": {"cell_angstrom": [10.5, 10.5, 28.0], "elements": "O Si Si Si O O O Si O O O Si Si O Si O Si Si Si O Si O O Si O O O Si Si O O O O O Si O O Si O O Si O O O O Si O O Si O O O O Si O Si O O O Si Si O O Si O O O O O O O O Hf O O Hf O O O O Hf O O Hf Hf O Hf O O O Hf O Hf O O O O O Hf O Hf O O O Hf O O Hf O O Hf Hf O O Hf O O O O Hf Hf O O O O Hf O Hf O O Hf O O O Hf O O O Hf O Hf O O Hf O O Mo O O Li Mo O O O O Li Li Li Li O Li", "tags": "11100011111001000110111001011001110001011000001100101011000001110010000121212211121221122211111221212111221211112122221122111122221211222222112111111111111111111", "positions_angstrom": [[2.223, 8.793, 10.162], [5.206, 2.971, 10.903], [6.317, 7.401, 9.006], [1.159, 3.825, 5.797], [6.919, 7.622, 5.813], [6.469, 1.469, 6.034], [0.044, 4.141, 9.722], [9.596, 3.45, 10.808], [9.879, 0.355, 12.72], [8.017, 10.442, 10.82], [4.711, 8.637, 15.671], [8.874, 3.632, 6.123], [10.361, 4.846, 8.298], [7.599, 7.469, 14.851], [3.841, 4.795, 5.601], [1.033, 4.197, 7.384], [7.846, 0.888, 6.712], [7.636, 1.178, 9.838], [3.782, 9.298, 9.893], [4.77, 3.497, 5.202], [7.167, 5.343, 11.366], [0.608, 0.536, 10.452], [9.991, 2.576, 15.597], [8.081, 8.376, 6.697], [1.217, 0.791, 8.034], [8.576, 4.572, 11.291], [1.856, 8.238, 7.215], [8.384, 7.28, 13.466], [0.713, 9.437, 10.023], [8.982, 2.022, 6.416], [10.392, 9.069, 8.667], [1.318, 7.019, 17.37], [5.151, 8.271, 9.898], [4.766, 7.794, 13.4], [2.26, 1.358, 6.931], [3.602, 4.779, 7.2], [3.718, 9.927, 8.425], [0.558, 1.187, 11.956], [2.317, 4.683, 5.009], [8.844, 2.269, 9.976], [3.637, 0.756, 12.373], [7.567, 8.204, 8.256], [1.594, 2.268, 5.783], [10.159, 4.002, 5.171], [4.715, 6.122, 5.28], [6.066, 3.047, 6.085], [7.263, 6.383, 12.607], [6.251, 1.892, 10.241], [0.318, 7.854, 7.69], [0.245, 6.421, 8.464], [10.215, 8.796, 11.162], [8.157, 9.908, 6.156], [2.051, 1.099, 12.522], [4.162, 3.597, 8.143], [8.141, 8.753, 12.734], [3.843, 8.854, 14.282], [7.372, 3.883, 5.561], [3.384, 2.216, 7.744], [7.768, 0.681, 8.297], [3.17, 9.232, 7.048], [5.41, 7.195, 6.289], [4.233, 3.644, 9.772], [6.9, 6.342, 10.092], [9.073, 9.719, 11.854], [5.585, 6.609, 7.804], [2.811, 0.039, 6.155], [4.815, 0.23, 17.525], [9.612, 7.793, 6.57], [8.996, 4.578, 7.445], [4.389, 8.449, 6.357], [5.712, 3.369, 7.657], [6.01, 4.237, 11.537], [4.141, 0.087, 22.563], [10.244, 5.509, 16.208], [5.613, 0.088, 21.178], [0.987, 1.984, 17.091], [2.848, 8.845, 22.935], [8.133, 7.086, 20.983], [5.187, 4.978, 15.172], [10.014, 0.591, 17.74], [8.258, 3.672, 18.909], [8.136, 3.587, 20.984], [1.776, 8.862, 19.28], [4.141, 3.588, 22.565], [6.725, 5.34, 21.469], [9.43, 5.65, 18.854], [5.572, 5.201, 17.696], [5.608, 7.089, 21.175], [0.042, 1.837, 22.986], [0.041, 8.839, 22.988], [5.684, 6.866, 15.062], [7.425, 3.902, 17.002], [5.783, 9.028, 17.536], [7.411, 1.861, 19.126], [4.189, 8.586, 18.759], [2.888, 0.088, 20.977], [5.289, 8.836, 22.991], [2.225, 2.586, 15.48], [9.393, 3.587, 22.566], [9.917, 6.886, 13.601], [1.474, 5.342, 21.464], [7.301, 1.8, 14.973], [10.312, 8.584, 15.907], [6.872, 5.101, 19.279], [1.478, 1.84, 21.462], [0.357, 7.091, 21.173], [1.577, 5.461, 19.371], [6.728, 1.838, 21.471], [3.77, 6.121, 16.958], [1.996, 0.149, 17.224], [3.305, 0.101, 18.83], [0.505, 9.224, 17.676], [5.613, 3.589, 21.178], [4.235, 5.322, 19.247], [1.477, 8.84, 21.461], [0.362, 0.089, 21.172], [0.039, 5.339, 22.988], [5.286, 5.339, 22.991], [8.225, 4.243, 14.148], [3.264, 4.31, 15.77], [9.391, 7.088, 22.565], [8.139, 0.082, 20.985], [4.55, 3.47, 17.325], [1.902, 4.008, 17.419], [4.329, 1.822, 19.405], [8.315, 10.399, 18.777], [2.886, 3.59, 20.981], [9.396, 0.086, 22.564], [8.099, 5.34, 22.939], [8.102, 1.84, 22.94], [0.857, 7.072, 15.052], [2.846, 5.344, 22.934], [2.328, 8.341, 14.447], [7.492, 9.962, 17.017], [6.726, 8.838, 21.468], [2.881, 7.097, 20.979], [0.36, 3.59, 21.173], [2.849, 1.841, 22.934], [4.138, 7.09, 22.564], [5.289, 1.838, 22.991], [2.983, 6.978, 18.753], [6.855, 8.983, 19.32], [8.099, 8.837, 22.941], [3.295, 3.424, 19.005], [9.502, 8.794, 18.858], [4.016, 10.371, 13.669], [0.335, 5.255, 17.866], [1.794, 1.917, 19.108], [6.279, 7.0, 17.029], [5.606, 1.832, 17.956], [8.246, 3.128, 15.439], [4.403, 2.175, 12.081], [10.124, 3.416, 18.11], [4.068, 10.334, 11.087], [1.95, 5.353, 14.719], [0.826, 3.624, 14.523], [8.494, 9.041, 15.748], [8.358, 7.342, 19.182], [5.913, 8.095, 11.984], [0.046, 2.747, 11.925], [10.321, 1.44, 8.723]]}, "structure_after_r2SCAN": {"cell_angstrom": [10.5, 10.5, 28.0], "elements": "O Si Si Si O O O Si O O O Si Si O Si O Si Si Si O Si O O Si O O O Si Si O O O O O Si O O Si O O Si O O O O Si O O Si O O O O Si O Si O O O Si Si O O Si O O O O O O O O Hf O O Hf O O O O Hf O O Hf Hf O Hf O O O Hf O Hf O O O O O Hf O Hf O O O Hf O O Hf O O Hf Hf O O Hf O O O O Hf Hf O O O O Hf O Hf O O Hf O O O Hf O O O Hf O Hf O O Hf O O Mo O O Li Mo O O O O Li Li Li Li O Li", "tags": "11100011111001000110111001011001110001011000001100101011000001110010000121212211121221122211111221212111221211112122221122111122221211222222112111111111111111111", "positions_angstrom": [[2.188, 8.829, 10.183], [5.195, 3.027, 10.888], [6.305, 7.413, 9.012], [1.159, 3.825, 5.797], [6.919, 7.622, 5.813], [6.469, 1.469, 6.034], [0.014, 4.174, 9.734], [9.533, 3.504, 10.808], [9.846, 0.364, 12.73], [7.996, 10.509, 10.809], [4.473, 8.914, 15.756], [8.874, 3.632, 6.123], [10.361, 4.846, 8.298], [7.341, 7.644, 14.87], [3.841, 4.795, 5.601], [1.033, 4.197, 7.384], [7.846, 0.888, 6.712], [7.609, 1.227, 9.823], [3.757, 9.312, 9.906], [4.77, 3.497, 5.202], [7.139, 5.413, 11.39], [0.513, 0.546, 10.441], [9.64, 2.915, 15.761], [8.081, 8.376, 6.697], [1.217, 0.791, 8.034], [8.552, 4.633, 11.347], [1.856, 8.238, 7.215], [8.2, 7.405, 13.54], [0.662, 9.441, 10.05], [8.982, 2.022, 6.416], [10.392, 9.069, 8.667], [1.006, 7.353, 17.512], [5.129, 8.285, 9.894], [4.552, 7.966, 13.502], [2.26, 1.358, 6.931], [3.602, 4.779, 7.2], [3.718, 9.927, 8.425], [0.486, 1.219, 11.943], [2.317, 4.683, 5.009], [8.784, 2.352, 9.932], [3.583, 0.837, 12.334], [7.567, 8.204, 8.256], [1.594, 2.268, 5.783], [10.159, 4.002, 5.171], [4.715, 6.122, 5.28], [6.066, 3.047, 6.085], [7.171, 6.51, 12.571], [6.215, 1.934, 10.209], [0.318, 7.854, 7.69], [0.245, 6.421, 8.464], [10.135, 8.808, 11.166], [8.157, 9.908, 6.156], [2.0, 1.179, 12.432], [4.162, 3.597, 8.143], [8.002, 8.853, 12.73], [3.639, 9.06, 14.35], [7.372, 3.883, 5.561], [3.384, 2.216, 7.744], [7.768, 0.681, 8.297], [3.17, 9.232, 7.048], [5.41, 7.195, 6.289], [4.222, 3.701, 9.758], [6.899, 6.333, 10.058], [9.006, 9.753, 11.864], [5.585, 6.609, 7.804], [2.811, 0.039, 6.155], [4.464, 0.545, 17.668], [9.612, 7.793, 6.57], [8.996, 4.578, 7.445], [4.389, 8.449, 6.357], [5.712, 3.369, 7.657], [5.996, 4.282, 11.536], [3.773, 0.431, 22.72], [9.942, 5.85, 16.354], [5.246, 0.432, 21.335], [0.632, 2.298, 17.259], [2.481, 9.189, 23.092], [7.766, 7.43, 21.14], [4.874, 5.248, 15.328], [9.657, 0.915, 17.878], [7.917, 4.007, 19.079], [7.769, 3.931, 21.142], [1.429, 9.202, 19.427], [3.773, 3.932, 22.722], [6.358, 5.684, 21.626], [9.058, 5.98, 18.965], [5.231, 5.535, 17.886], [5.241, 7.433, 21.332], [-0.326, 2.181, 23.143], [-0.326, 9.183, 23.145], [5.434, 7.104, 15.22], [7.111, 4.237, 17.154], [5.437, 9.352, 17.666], [7.066, 2.196, 19.259], [3.845, 8.903, 18.895], [2.52, 0.432, 21.134], [4.921, 9.18, 23.148], [1.876, 2.904, 15.646], [9.025, 3.931, 22.723], [9.74, 7.086, 13.734], [1.107, 5.686, 21.621], [6.968, 2.197, 15.05], [10.027, 8.898, 16.017], [6.525, 5.43, 19.445], [1.111, 2.184, 21.619], [-0.011, 7.435, 21.33], [1.2, 5.826, 19.517], [6.361, 2.182, 21.628], [3.448, 6.441, 17.119], [1.649, 0.477, 17.383], [2.954, 0.414, 18.986], [0.158, 9.547, 17.821], [5.245, 3.933, 21.335], [3.878, 5.658, 19.421], [1.11, 9.184, 21.618], [-0.006, 0.433, 21.329], [-0.328, 5.683, 23.145], [4.919, 5.683, 23.148], [7.937, 4.641, 14.31], [2.949, 4.602, 15.947], [9.023, 7.432, 22.722], [7.771, 0.426, 21.142], [4.23, 3.803, 17.513], [1.563, 4.332, 17.59], [3.971, 2.141, 19.563], [7.955, 10.725, 18.912], [2.518, 3.934, 21.138], [9.028, 0.43, 22.721], [7.732, 5.684, 23.096], [7.734, 2.184, 23.097], [0.622, 7.385, 15.22], [2.478, 5.688, 23.092], [2.108, 8.604, 14.519], [7.161, 10.248, 17.138], [6.359, 9.182, 21.625], [2.514, 7.441, 21.136], [-0.007, 3.934, 21.33], [2.482, 2.185, 23.091], [3.77, 7.434, 22.72], [4.922, 2.182, 23.148], [2.639, 7.31, 18.914], [6.488, 9.336, 19.459], [7.732, 9.181, 23.098], [2.948, 3.745, 19.177], [9.15, 9.119, 18.992], [3.912, 10.539, 13.683], [-0.008, 5.578, 18.024], [1.438, 2.25, 19.264], [5.992, 7.3, 17.162], [5.242, 2.156, 18.114], [7.913, 3.498, 15.583], [4.364, 2.237, 12.036], [9.79, 3.748, 18.289], [4.044, 10.36, 11.092], [1.657, 5.645, 14.884], [0.502, 3.986, 14.75], [8.176, 9.232, 15.916], [7.996, 7.677, 19.338], [5.82, 8.236, 12.148], [-0.051, 2.763, 11.913], [10.324, 1.442, 8.764]]}, "run_times": ["melt and quench of 2 cells with the learned potential PET-MAD, 64 runs (161 atoms): 2,026 to 5,312 s each on 4 vCPUs (AMD EPYC, Intel Xeon).", "r²SCAN relaxation, 128 runs (161 atoms): 101 to 1,311 s each on 16 vCPUs (AMD EPYC, Intel Xeon).", "HSE06 single point, 4 runs (161 atoms): 416 to 1,036 s each on 16 vCPUs (AMD EPYC, Intel Xeon)."]}